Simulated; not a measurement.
{"formula": "NdAgPb", "space_group": "P6_3mc", "property": "Seebeck coefficient against doping and temperature", "of": {"carriers": "electrons"}, "method": {"name": "Boltzmann equation at a constant relaxation time, on r²SCAN's bands with spin–orbit coupling", "program": "VASP 6.6.1 and BoltzTraP2 26.3.1", "known_error": "In our tests on six undoped semimetals at 300 K, it had the wrong sign in four, and missed the measured coefficients by 9 to 177 μV/K. In later tests with our DFT code on ScAs and WSi₂, whose bands overlap by over 1 eV, it had the right signs, and missed their small coefficients by up to 7 μV/K. Our only test on a doped crystal whose bands overlap by over 0.1 eV in r²SCAN was Cu₃SbSe₄, which is really a semiconductor, and there it missed measured coefficients by up to 340 μV/K."}, "notes": ["The bands are VASP's, with its own PAW files, since our DFT code can't give spin–orbit coupling with the PAW files that we made to hold 4f in the core. So their gap without the coupling can differ from the ground state's.", "Each mass is that of one parabolic band with as many electrons and the same conductivity or Seebeck coefficient. Those are of the electrons alone, and count the undoped crystal's own among them.", "The values without an axis are for grains of all orientations side by side.", "While one sign of carrier conducts, the coefficient depends on how the relaxation time changes with energy, and not on its length. The second set of values has scattering in proportion to the density of states, which in doped crystals missed measurements by more, nearly always falling short, and sometimes had the wrong sign. Among undoped semimetals it had the measured sign in CoSi, NbP, NbAs, TaAs and ScAs, but on r²SCAN's bands not in Fe₂VAl.", "Doping only moves the Fermi level in the static crystal's bands, which is crude at 10²¹ per cm³. Phonon drag and polarons are left out, and whether the crystal can be so doped or so heated isn't calculated.", "The remaining notes are on the crystal's structure and ground state.", "Nd is calculated as trivalent, with its 4f electrons held in the core, so their moment and levels are left out. Its PAW file is pslibrary's, regenerated with an added f projector that was set by agreement with VASP.", "The ground state's values with spin–orbit coupling are our DFT code's without it, plus the changes that VASP finds in r²SCAN, since our DFT code can't add it with our PAW files that hold 4f electrons in the core."], "caution": "Some of these results are doubtful; see the notes after them.", "structure": {"cell": {"a": 4.853, "c": 7.733}, "sites": [["Nd", "2a", 0, 0, 0], ["Ag", "2b", "1/3", "2/3", 0.1899], ["Pb", "2b", "1/3", "2/3", 0.7815]], "relaxed_in": "r²SCAN", "starting_structure": "a calculated one from the Materials Project"}, "values": {"net_doping_per_cm3": [1e+18, 1e+19, 1e+20, 1e+21], "seebeck_coefficient_microvolt_per_K": {"300 K": [-21, -22, -23, -24], "600 K": [-31, -32, -35, -43], "900 K": [-33, -33, -38, -53]}, "seebeck_coefficient_with_scattering_by_density_of_states_microvolt_per_K": {"300 K": [35, 34, 29, 12], "600 K": [54, 54, 55, 29], "900 K": [41, 42, 46, 43]}, "seebeck_coefficient_by_axis_microvolt_per_K": {"a": {"300 K": [-17, -17, -17, -16], "600 K": [-23, -23, -25, -28], "900 K": [-23, -23, -26, -34]}, "c": {"300 K": [-46, -47, -49, -50], "600 K": [-73, -74, -81, -84], "900 K": [-74, -75, -85, -104]}}, "conductivity_over_relaxation_time_1e18_per_ohm_m_s": {"300 K": [44, 44, 46, 67], "600 K": [44, 45, 46, 66], "900 K": [47, 47, 48, 65]}, "conductivity_over_relaxation_time_by_axis_1e18_per_ohm_m_s": {"a": {"300 K": [55, 55, 57, 75], "600 K": [55, 55, 57, 73], "900 K": [56, 57, 58, 71]}, "c": {"300 K": [21, 21, 24, 52], "600 K": [23, 23, 25, 52], "900 K": [27, 27, 29, 53]}}, "undoped_seebeck_coefficient_microvolt_per_K": {"300 K": -21, "600 K": -31, "900 K": -33}, "undoped_seebeck_coefficient_with_scattering_by_density_of_states_microvolt_per_K": {"300 K": 35, "600 K": 54, "900 K": 41}, "undoped_seebeck_coefficient_by_axis_microvolt_per_K": {"a": {"300 K": -17, "600 K": -23, "900 K": -23}, "c": {"300 K": -46, "600 K": -73, "900 K": -74}}, "undoped_conductivity_over_relaxation_time_1e18_per_ohm_m_s": {"300 K": 44, "600 K": 44, "900 K": 47}, "undoped_conductivity_over_relaxation_time_by_axis_1e18_per_ohm_m_s": {"a": {"300 K": 55, "600 K": 55, "900 K": 56}, "c": {"300 K": 21, "600 K": 23, "900 K": 27}}, "undoped_carriers_of_each_sign_per_cm3": {"300 K": 2.5e+20, "600 K": 2.9e+20, "900 K": 3.5e+20}, "fermi_level_above_the_conduction_band_bottom_eV": {"300 K": [0.09, 0.09, 0.11, 0.22], "600 K": [0.07, 0.07, 0.09, 0.21], "900 K": [0.05, 0.05, 0.06, 0.19]}, "conductivity_mass_in_electron_masses": {"300 K": [0.47, 0.47, 0.49, 0.68], "600 K": [0.55, 0.56, 0.57, 0.73], "900 K": [0.65, 0.66, 0.67, 0.79]}, "seebeck_mass_in_electron_masses": {"300 K": [1.3, 1.3, 1.3, 1.6], "600 K": [1.4, 1.4, 1.5, 1.6], "900 K": [1.5, 1.5, 1.5, 1.5]}, "highest_power_factor_over_relaxation_time_1e10_W_per_m_K2_s": {"300 K": 4.0, "600 K": 12, "900 K": 18}, "doping_at_that_power_factor_per_cm3": {"300 K": 1e+21, "600 K": 1e+21, "900 K": 1e+21}, "seebeck_coefficient_at_that_power_factor_microvolt_per_K": {"300 K": -24, "600 K": -43, "900 K": -53}, "overlap_of_these_bands_eV": 0.72}, "ground_state": {"method": "r²SCAN", "program": "our DFT code", "energy_above_hull_meV_per_atom": 0, "magnetic_order_without_4f_moments": "none"}, "notes_on_the_results": {"notes": ["The undoped crystal's own electrons and holes change the coefficient by 10 μV/K or more up to 10²¹ per cm³ at 300 K, up to 10²¹ at 600 K and up to 10²¹ at 900 K, and the second set's often at heavier doping and lower temperature too. Those values hang on the overlap, and on giving electrons and holes the same relaxation time. r²SCAN can close a real gap. In our DFT code and without spin–orbit coupling, HSE06 gives these bands no gap.", "The bands have an overlap of 0.72 eV, against an overlap of 0.70 eV without spin–orbit coupling. A narrow gap or an overlap can change much with the method, and these results with it. The 4f electrons of Nd are held in the core. That leaves out their moments, which would scatter the carriers, and their levels, which may lie in the gap and trap them.", "Within 0.3 eV of their bottom, the conduction bands have minima at a point near k = (0.49, 0.02, 0) (5 valleys, in one spin–orbit branch). Here k is in the reciprocal axes of the conventional cell. Valleys with a barrier of under 15 meV between them count as one. Where the coupling parts the spins, a valley that is named for a point may lie beside it.", "BoltzTraP2 interpolated the bands from 664 k-points that symmetry leaves distinct, and misses further points in and around the overlap by about 3 meV.", "If the real crystal has a gap, even HSE06 may leave it too narrow or closed, since the structure was relaxed without one, which can move the bonds that set it.", "The undoped values hang on the overlap, and the coefficient above all on the assumption that electrons and holes have the same relaxation time. At 300, 600 and 900 K the two sets disagree even in its sign, so the bands alone don't settle it.", "The highest power factor is sought among the dopings of 10¹⁷ to 10²¹ per cm³ that give the coefficient the carriers' own sign, and leave the Fermi level within 0.5 eV of the overlap. At 300, 600 and 900 K it is still rising at one of those limits. At 300, 600 and 900 K its coefficient is under 100 μV/K in size, so the carriers' own conduction of heat would leave a poor thermoelectric."]}, "run_times": {"this_property": ["VASP, r²SCAN single point, 2 runs (6 atoms): 46 s (48 k-points, light settings) and 2.8 min (320 k-points) on 4 vCPUs.", "VASP, r²SCAN single point with band energies (6 atoms, 320 k-points, bands at 88 k-points): 2.6 min on 16 vCPUs (AMD EPYC).", "VASP, r²SCAN+SOC single point with band energies, 4 runs (6 atoms, 486 k-points): from 18 min (bands at 30 k-points) to 69 min (bands at 245 k-points) on 16 vCPUs, summing to 3.1 h.", "BoltzTraP2, band interpolation and Boltzmann transport (6 atoms, 22 bands, 664 irreducible k-points): 40 s on 4 vCPUs (AMD EPYC).", "BoltzTraP2, band interpolation and search for valleys (6 atoms, 22 bands, 664 irreducible k-points): 25 s on 4 vCPUs (AMD EPYC).", "Together these used 50 vCPU-hours."]}}